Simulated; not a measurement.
{"material": "amorphous Lu₀.₆Sc₀.₄O₁.₅ on 4H-SiC", "family": "amorphous insulators on GaN and silicon carbide", "design": {"channel": "4H-SiC", "host": "Lu", "guest": "Sc", "share": 0.4, "nitrogen": 0}, "what": "one periodic stack of amorphous Lu₀.₆Sc₀.₄O₁.₅ and 4H-SiC(0001), with two interfaces", "formula": "Lu23Sc15C120H24O69Si120", "method": "Quenched from the melt with the learned potential PET-MAD, and partly relaxed in r²SCAN with the channel's inner planes held. The barriers use this stack's line-up, HSE06 edges for the channel, and dielectric-dependent PBE0 edges for the vibrating glass. The channel is two mirrored halves, whose backs are capped with hydrogen and face each other across a gap.", "check_against_measurements": {"summary": "Barriers for holes were compared with 18 photoemission values from three groups, mostly of simple oxides on GaN. A change of insulator within one group's values was 0.63 eV off, against 1.03 eV for predicting no change, but among the metal oxides alone it was hardly better than predicting no change. Barriers for electrons failed the same check (1.6 eV off, no better than no change), and oxynitrides, the interface's own dipole and the other properties are unchecked.", "properties": {"barrier for holes": {"bar": "missed, with an error in a change of 0.63 eV, where 0.5 was allowed and predicting no change gives 1.03", "least_change_taken_as_resolved": "0.65 eV"}}, "failed": {"barrier for electrons": "an error in a change of 1.63 eV, against a bar of 0.50 and 1.60 for predicting no change"}}, "known_limit": "Against 12 measured cases on GaN and SiC, ten of this method's conduction edges were within about 0.8 eV, as often high as low. MgO's was about 3 eV too low, and that of an oxide of Al and Ti 1.5 eV too high. So a change in the barrier for electrons between insulators was no better than predicting none.", "caveats": ["By our own rule, a cell is partly crystallised if its cations' strongest Bragg peak is over half a perfect crystal's. Glassy ones have 0.15 to 0.4 of it, and some lie between.", "The hybrid's gaps of these glasses can miss those of real films by about 2 eV either way. Silica's is 9.9 eV against a measured 8.9 (Afanas'ev and Stesmans, 2000), and MgO's barriers on GaN are 2.3 eV for holes and 0.1 for electrons, against a measured 1.2 and 2.8 (Supardan and colleagues, 2019)."], "quench_ps": 13.8, "partly_crystallised": false, "strongest_bragg_peak_of_the_cations": 0.289, "barriers_ev": {"electrons": 1.005, "holes": 1.621}, "r2scan_gap_at_one_k_point_ev": 0.72, "largest_force_left_ev_angstrom": 0.069, "structure_from_learned_potential": {"lattice_angstrom": [[9.228, 5.328, 0.0], [-9.228, 5.328, 0.0], [0.0, 0.0, 46.579]], "sites_fractional": [["Si", 0.0006, 0.503, 0.5885], ["Si", 0.1637, 0.8389, 0.5896], ["Si", 0.0005, 0.0038, 0.5901], ["Si", 0.1686, 0.3355, 0.5869], ["Si", 0.3312, 0.67, 0.5911], ["Si", 0.3337, 0.1735, 0.5895], ["Si", 0.5039, 0.5052, 0.5878], ["Si", 0.6625, 0.8324, 0.5873], ["Si", 0.4988, 0.0025, 0.5899], ["Si", 0.6649, 0.3351, 0.5883], ["Si", 0.8339, 0.6724, 0.5886], ["Si", 0.8347, 0.1699, 0.5891], ["C", 0.1662, 0.6709, 0.5759], ["C", 0.3338, 0.0047, 0.5763], ["C", 0.1666, 0.1678, 0.5748], ["C", 0.3355, 0.5054, 0.5754], ["C", 0.4966, 0.8358, 0.5755], ["C", 0.5, 0.3366, 0.5746], ["C", 0.6682, 0.6697, 0.5741], ["C", 0.8324, 0.0022, 0.5757], ["C", 0.6664, 0.1678, 0.5757], ["C", 0.8331, 0.5033, 0.5756], ["C", 0.9989, 0.8371, 0.575], ["C", 0.9999, 0.3355, 0.5749], ["Si", 0.1668, 0.6676, 0.535], ["Si", 0.3335, 0.0008, 0.535], ["Si", 0.1667, 0.1663, 0.5344], ["Si", 0.3339, 0.5015, 0.5346], ["Si", 0.4987, 0.8337, 0.5347], ["Si", 0.4997, 0.3336, 0.5343], ["Si", 0.6671, 0.6671, 0.5339], ["Si", 0.8334, 0.0006, 0.5347], ["Si", 0.6664, 0.1663, 0.5347], ["Si", 0.8334, 0.5008, 0.5346], ["Si", 0.9998, 0.834, 0.5346], ["Si", 0.9996, 0.3335, 0.5343], ["C", 0.1667, 0.5, 0.5209], ["C", 0.3333, 0.8333, 0.5209], ["C", 0.1667, 1.0, 0.5209], ["C", 0.3333, 0.3333, 0.5209], ["C", 0.5, 0.6667, 0.5209], ["C", 0.5, 0.1667, 0.5209], ["C", 0.6667, 0.5, 0.5209], ["C", 0.8333, 0.8333, 0.5209], ["C", 0.6667, 1.0, 0.5209], ["C", 0.8333, 0.3333, 0.5209], ["C", 0.0, 0.6667, 0.5209], ["C", 0.0, 0.1667, 0.5209], ["Si", 0.1667, 0.5, 0.4802], ["Si", 0.3333, 0.8333, 0.4802], ["Si", 0.1667, 1.0, 0.4802], ["Si", 0.3333, 0.3333, 0.4802], ["Si", 0.5, 0.6667, 0.4802], ["Si", 0.5, 0.1667, 0.4802], ["Si", 0.6667, 0.5, 0.4802], ["Si", 0.8333, 0.8333, 0.4802], ["Si", 0.6667, 1.0, 0.4802], ["Si", 0.8333, 0.3333, 0.4802], ["Si", 0.0, 0.6667, 0.4802], ["Si", 0.0, 0.1667, 0.4802], ["C", 0.1667, 0.6667, 0.4667], ["C", 0.3333, 0.0, 0.4667], ["C", 0.1667, 0.1667, 0.4667], ["C", 0.3333, 0.5, 0.4667], ["C", 0.5, 0.8333, 0.4667], ["C", 0.5, 0.3333, 0.4667], ["C", 0.6667, 0.6667, 0.4667], ["C", 0.8333, 0.0, 0.4667], ["C", 0.6667, 0.1667, 0.4667], ["C", 0.8333, 0.5, 0.4667], ["C", 0.0, 0.8333, 0.4667], ["C", 0.0, 0.3333, 0.4667], ["Si", 0.1667, 0.6667, 0.4262], ["Si", 0.3333, 0.0, 0.4262], ["Si", 0.1667, 0.1667, 0.4262], ["Si", 0.3333, 0.5, 0.4262], ["Si", 0.5, 0.8333, 0.4262], ["Si", 0.5, 0.3333, 0.4262], ["Si", 0.6667, 0.6667, 0.4262], ["Si", 0.8333, 0.0, 0.4262], ["Si", 0.6667, 0.1667, 0.4262], ["Si", 0.8333, 0.5, 0.4262], ["Si", 0.0, 0.8333, 0.4262], ["Si", 0.0, 0.3333, 0.4262], ["C", 1.0, 0.5, 0.4128], ["C", 0.1667, 0.8333, 0.4128], ["C", 0.0, 0.0, 0.4128], ["C", 0.1667, 0.3333, 0.4128], ["C", 0.3333, 0.6667, 0.4128], ["C", 0.3333, 0.1667, 0.4128], ["C", 0.5, 0.5, 0.4128], ["C", 0.6667, 0.8333, 0.4128], ["C", 0.5, 1.0, 0.4128], ["C", 0.6667, 0.3333, 0.4128], ["C", 0.8333, 0.6667, 0.4128], ["C", 0.8333, 0.1667, 0.4128], ["Si", 1.0, 0.5, 0.3721], ["Si", 0.1667, 0.8333, 0.3721], ["Si", 0.0, 0.0, 0.3721], ["Si", 0.1667, 0.3333, 0.3721], ["Si", 0.3333, 0.6667, 0.3721], ["Si", 0.3333, 0.1667, 0.3721], ["Si", 0.5, 0.5, 0.3721], ["Si", 0.6667, 0.8333, 0.3721], ["Si", 0.5, 1.0, 0.3721], ["Si", 0.6667, 0.3333, 0.3721], ["Si", 0.8333, 0.6667, 0.3721], ["Si", 0.8333, 0.1667, 0.3721], ["C", 0.1667, 0.6667, 0.3586], ["C", 0.3333, 0.0, 0.3586], ["C", 0.1667, 0.1667, 0.3586], ["C", 0.3333, 0.5, 0.3586], ["C", 0.5, 0.8333, 0.3586], ["C", 0.5, 0.3333, 0.3586], ["C", 0.6667, 0.6667, 0.3586], ["C", 0.8333, 0.0, 0.3586], ["C", 0.6667, 0.1667, 0.3586], ["C", 0.8333, 0.5, 0.3586], ["C", 0.0, 0.8333, 0.3586], ["C", 0.0, 0.3333, 0.3586], ["H", 0.1667, 0.6667, 0.3356], ["H", 0.3333, 0.0, 0.3356], ["H", 0.1667, 0.1667, 0.3356], ["H", 0.3333, 0.5, 0.3356], ["H", 0.5, 0.8333, 0.3356], ["H", 0.5, 0.3333, 0.3356], ["H", 0.6667, 0.6667, 0.3356], ["H", 0.8333, 0.0, 0.3356], ["H", 0.6667, 0.1667, 0.3356], ["H", 0.8333, 0.5, 0.3356], ["H", 0.0, 0.8333, 0.3356], ["H", 0.0, 0.3333, 0.3356], ["Si", 0.9957, 0.4985, 0.9998], ["Si", 0.166, 0.8329, 0.0077], ["Si", 0.0057, 0.0073, 0.0003], ["Si", 0.1669, 0.3346, 0.0003], ["Si", 0.3348, 0.6637, 0.999], ["Si", 0.3334, 0.1701, 0.0006], ["Si", 0.4993, 0.4996, 0.0001], ["Si", 0.6694, 0.8344, 0.9991], ["Si", 0.4953, 0.9947, 0.9997], ["Si", 0.6634, 0.3299, 0.998], ["Si", 0.8283, 0.6614, 0.0013], ["Si", 0.8328, 0.1665, 0.9986], ["C", 0.1669, 0.6656, 0.0131], ["C", 0.3322, 0.0012, 0.0141], ["C", 0.1684, 0.1694, 0.0142], ["C", 0.3326, 0.4997, 0.0139], ["C", 0.5, 0.8314, 0.0128], ["C", 0.5009, 0.3329, 0.0135], ["C", 0.6659, 0.6673, 0.0139], ["C", 0.8359, 0.0013, 0.0131], ["C", 0.6633, 0.1637, 0.0123], ["C", 0.8294, 0.4959, 0.0135], ["C", 0.9982, 0.8336, 0.0133], ["C", 0.999, 0.3339, 0.0132], ["Si", 0.1669, 0.6657, 0.0547], ["Si", 0.334, 0.001, 0.055], ["Si", 0.1669, 0.1678, 0.0544], ["Si", 0.3335, 0.5001, 0.0541], ["Si", 0.5007, 0.8329, 0.0536], ["Si", 0.5006, 0.3336, 0.0539], ["Si", 0.666, 0.6666, 0.0541], ["Si", 0.8337, 0.0007, 0.0537], ["Si", 0.6664, 0.1664, 0.0534], ["Si", 0.8315, 0.498, 0.054], ["Si", 0.9991, 0.8336, 0.0549], ["Si", 0.9994, 0.333, 0.0537], ["C", 0.1667, 0.5, 0.0675], ["C", 0.3333, 0.8333, 0.0675], ["C", 0.1667, 1.0, 0.0675], ["C", 0.3333, 0.3333, 0.0675], ["C", 0.5, 0.6667, 0.0675], ["C", 0.5, 0.1667, 0.0675], ["C", 0.6667, 0.5, 0.0675], ["C", 0.8333, 0.8333, 0.0675], ["C", 0.6667, 1.0, 0.0675], ["C", 0.8333, 0.3333, 0.0675], ["C", 0.0, 0.6667, 0.0675], ["C", 0.0, 0.1667, 0.0675], ["Si", 0.1667, 0.5, 0.1081], ["Si", 0.3333, 0.8333, 0.1081], ["Si", 0.1667, 1.0, 0.1081], ["Si", 0.3333, 0.3333, 0.1081], ["Si", 0.5, 0.6667, 0.1081], ["Si", 0.5, 0.1667, 0.1081], ["Si", 0.6667, 0.5, 0.1081], ["Si", 0.8333, 0.8333, 0.1081], ["Si", 0.6667, 1.0, 0.1081], ["Si", 0.8333, 0.3333, 0.1081], ["Si", 0.0, 0.6667, 0.1081], ["Si", 0.0, 0.1667, 0.1081], ["C", 0.1667, 0.6667, 0.1217], ["C", 0.3333, 0.0, 0.1217], ["C", 0.1667, 0.1667, 0.1217], ["C", 0.3333, 0.5, 0.1217], ["C", 0.5, 0.8333, 0.1217], ["C", 0.5, 0.3333, 0.1217], ["C", 0.6667, 0.6667, 0.1217], ["C", 0.8333, 0.0, 0.1217], ["C", 0.6667, 0.1667, 0.1217], ["C", 0.8333, 0.5, 0.1217], ["C", 0.0, 0.8333, 0.1217], ["C", 0.0, 0.3333, 0.1217], ["Si", 0.1667, 0.6667, 0.1622], ["Si", 0.3333, 0.0, 0.1622], ["Si", 0.1667, 0.1667, 0.1622], ["Si", 0.3333, 0.5, 0.1622], ["Si", 0.5, 0.8333, 0.1622], ["Si", 0.5, 0.3333, 0.1622], ["Si", 0.6667, 0.6667, 0.1622], ["Si", 0.8333, 0.0, 0.1622], ["Si", 0.6667, 0.1667, 0.1622], ["Si", 0.8333, 0.5, 0.1622], ["Si", 0.0, 0.8333, 0.1622], ["Si", 0.0, 0.3333, 0.1622], ["C", 1.0, 0.5, 0.1756], ["C", 0.1667, 0.8333, 0.1756], ["C", 0.0, 0.0, 0.1756], ["C", 0.1667, 0.3333, 0.1756], ["C", 0.3333, 0.6667, 0.1756], ["C", 0.3333, 0.1667, 0.1756], ["C", 0.5, 0.5, 0.1756], ["C", 0.6667, 0.8333, 0.1756], ["C", 0.5, 1.0, 0.1756], ["C", 0.6667, 0.3333, 0.1756], ["C", 0.8333, 0.6667, 0.1756], ["C", 0.8333, 0.1667, 0.1756], ["Si", 1.0, 0.5, 0.2162], ["Si", 0.1667, 0.8333, 0.2162], ["Si", 0.0, 0.0, 0.2162], ["Si", 0.1667, 0.3333, 0.2162], ["Si", 0.3333, 0.6667, 0.2162], ["Si", 0.3333, 0.1667, 0.2162], ["Si", 0.5, 0.5, 0.2162], ["Si", 0.6667, 0.8333, 0.2162], ["Si", 0.5, 1.0, 0.2162], ["Si", 0.6667, 0.3333, 0.2162], ["Si", 0.8333, 0.6667, 0.2162], ["Si", 0.8333, 0.1667, 0.2162], ["C", 0.1667, 0.6667, 0.2298], ["C", 0.3333, 0.0, 0.2298], ["C", 0.1667, 0.1667, 0.2298], ["C", 0.3333, 0.5, 0.2298], ["C", 0.5, 0.8333, 0.2298], ["C", 0.5, 0.3333, 0.2298], ["C", 0.6667, 0.6667, 0.2298], ["C", 0.8333, 0.0, 0.2298], ["C", 0.6667, 0.1667, 0.2298], ["C", 0.8333, 0.5, 0.2298], ["C", 0.0, 0.8333, 0.2298], ["C", 0.0, 0.3333, 0.2298], ["H", 0.1667, 0.6667, 0.2527], ["H", 0.3333, 0.0, 0.2527], ["H", 0.1667, 0.1667, 0.2527], ["H", 0.3333, 0.5, 0.2527], ["H", 0.5, 0.8333, 0.2527], ["H", 0.5, 0.3333, 0.2527], ["H", 0.6667, 0.6667, 0.2527], ["H", 0.8333, 0.0, 0.2527], ["H", 0.6667, 0.1667, 0.2527], ["H", 0.8333, 0.5, 0.2527], ["H", 0.0, 0.8333, 0.2527], ["H", 0.0, 0.3333, 0.2527], ["O", 0.9494, 0.4735, 0.9103], ["Lu", 0.8252, 0.4895, 0.6518], ["O", 0.5426, 0.2792, 0.8509], ["Sc", 0.1953, 0.1984, 0.936], ["O", 0.3452, 0.1957, 0.6247], ["O", 0.6658, 0.5077, 0.9086], ["O", 0.2464, 0.6837, 0.9113], ["Lu", 0.0116, 0.5942, 0.7122], ["O", 0.3953, 0.2783, 0.6829], ["Sc", 0.8647, 0.8457, 0.9441], ["O", 0.5177, 0.5152, 0.6231], ["O", 0.0551, 0.7089, 0.6727], ["O", 0.6442, 0.0236, 0.6922], ["O", 0.9693, 0.5744, 0.8479], ["Lu", 0.025, 0.3462, 0.6505], ["O", 0.1809, 0.6798, 0.8052], ["O", 0.8902, 0.333, 0.7797], ["O", 0.8333, 0.1669, 0.9642], ["Lu", 0.7412, 0.7238, 0.8888], ["Sc", 0.6511, 0.674, 0.6525], ["O", 0.1686, 0.3305, 0.9653], ["O", 0.0041, 0.8668, 0.8019], ["O", 0.8215, 0.9293, 0.9105], ["Lu", 0.6972, 0.3546, 0.7655], ["O", 0.0816, 0.7346, 0.7487], ["O", 0.2025, 0.8751, 0.8602], ["Lu", 0.4565, 0.8088, 0.9301], ["O", 0.1715, 0.3338, 0.6217], ["O", 0.906, 0.1784, 0.7178], ["Sc", 0.825, 0.5162, 0.935], ["O", 0.9964, 0.4941, 0.6238], ["O", 0.9213, 0.4049, 0.6811], ["O", 0.7647, 0.6134, 0.6783], ["O", 0.0238, 0.0134, 0.9648], ["O", 0.012, 0.2727, 0.8378], ["O", 0.138, 0.5073, 0.7308], ["Sc", 0.4485, 0.9775, 0.7224], ["Sc", 0.093, 0.7708, 0.8252], ["Lu", 0.5964, 0.4455, 0.7055], ["O", 0.1993, 0.4122, 0.6788], ["O", 0.6585, 0.3257, 0.9621], ["Sc", 0.8411, 0.9746, 0.7084], ["O", 0.929, 0.7361, 0.9137], ["Lu", 0.6216, 0.8346, 0.7686], ["O", 0.7808, 0.9226, 0.8056], ["O", 0.3539, 0.0085, 0.6778], ["O", 0.1708, 0.1388, 0.8513], ["Lu", 0.0752, 0.6877, 0.8888], ["Sc", 0.3301, 0.5785, 0.705], ["O", 0.3275, 0.7591, 0.6999], ["Sc", 0.7553, 0.2407, 0.7061], ["Lu", 0.4116, 0.4733, 0.7737], ["O", 0.6813, 0.8397, 0.9642], ["Lu", 0.054, 0.9206, 0.7522], ["O", 0.0252, 0.2316, 0.9116], ["O", 0.4986, 0.4981, 0.966], ["O", 0.8386, 0.1721, 0.6253], ["O", 0.5747, 0.0446, 0.9151], ["Lu", 0.8019, 0.1098, 0.9216], ["O", 0.6449, 0.8168, 0.6221], ["O", 0.0022, 0.0047, 0.6247], ["Lu", 0.0018, 0.0779, 0.8126], ["O", 0.2826, 0.0268, 0.7361], ["Sc", 0.7694, 0.7231, 0.8072], ["O", 0.7467, 0.661, 0.8478], ["Sc", 0.4873, 0.1789, 0.6514], ["O", 0.8298, 0.676, 0.6244], ["O", 0.0343, 0.9717, 0.7019], ["O", 0.8313, 0.6637, 0.9665], ["O", 0.8062, 0.8638, 0.7444], ["O", 0.3258, 0.654, 0.9643], ["Lu", 0.3414, 0.1099, 0.8659], ["O", 0.7468, 0.507, 0.8022], ["O", 0.7849, 0.8798, 0.6695], ["O", 0.6462, 0.3054, 0.6784], ["O", 0.5454, 0.6909, 0.909], ["O", 0.9941, 0.5076, 0.9652], ["Sc", 0.4864, 0.1431, 0.938], ["O", 0.4311, 0.6263, 0.7444], ["Lu", 0.2707, 0.7964, 0.6561], ["Sc", 0.2519, 0.0902, 0.7], ["O", 0.3324, 0.1681, 0.9657], ["O", 0.4634, 0.9792, 0.9653], ["O", 0.1569, 0.8502, 0.6243], ["O", 0.289, 0.3851, 0.9105], ["O", 0.61, 0.166, 0.7381], ["Lu", 0.343, 0.3867, 0.6515], ["O", 0.5252, 0.3956, 0.7499], ["O", 0.2015, 0.4502, 0.7854], ["O", 0.5027, 0.0069, 0.6264], ["O", 0.659, 0.3295, 0.6233], ["O", 0.3257, 0.6753, 0.626], ["Lu", 0.9798, 0.8508, 0.656], ["O", 0.453, 0.8804, 0.7589], ["O", 0.4938, 0.5694, 0.6817], ["O", 0.3328, 0.1422, 0.9113], ["Lu", 0.13, 0.4749, 0.9338], ["Sc", 0.4895, 0.5002, 0.9245], ["Lu", 0.034, 0.3007, 0.7531], ["O", 0.7958, 0.4525, 0.7275], ["Lu", 0.2492, 0.6824, 0.7624], ["O", 0.5673, 0.6515, 0.7949], ["Sc", 0.7227, 0.4588, 0.8428], ["Lu", 0.1392, 0.289, 0.8722], ["O", 0.0794, 0.1356, 0.7709], ["Lu", 0.6823, 0.9912, 0.6489], ["Lu", 0.0342, 0.4486, 0.8128]]}, "structure_after_r2scan": {"lattice_angstrom": [[9.228, 5.328, 0.0], [-9.228, 5.328, 0.0], [0.0, 0.0, 46.579]], "sites_fractional": [["Si", 0.0018, 0.5016, 0.5881], ["Si", 0.1651, 0.837, 0.5893], ["Si", 0.0014, 0.0017, 0.5898], ["Si", 0.1709, 0.3342, 0.5863], ["Si", 0.3322, 0.6682, 0.5903], ["Si", 0.3355, 0.1717, 0.5893], ["Si", 0.5043, 0.504, 0.5874], ["Si", 0.6636, 0.8309, 0.587], ["Si", 0.5005, 0.0009, 0.5894], ["Si", 0.6659, 0.3335, 0.5881], ["Si", 0.8346, 0.6701, 0.5882], ["Si", 0.836, 0.1684, 0.5884], ["C", 0.167, 0.6696, 0.5756], ["C", 0.335, 0.0031, 0.5762], ["C", 0.168, 0.1661, 0.5748], ["C", 0.3365, 0.5042, 0.5749], ["C", 0.4981, 0.8345, 0.5752], ["C", 0.5011, 0.3354, 0.5746], ["C", 0.6691, 0.6685, 0.574], ["C", 0.8334, 0.0006, 0.5755], ["C", 0.6678, 0.167, 0.5755], ["C", 0.8338, 0.5014, 0.5754], ["C", 0.0, 0.8354, 0.5749], ["C", 0.0017, 0.3344, 0.5747], ["Si", 0.1669, 0.6674, 0.5349], ["Si", 0.3337, 0.0006, 0.535], ["Si", 0.1669, 0.1658, 0.5344], ["Si", 0.3341, 0.5014, 0.5344], ["Si", 0.4989, 0.8335, 0.5346], ["Si", 0.4998, 0.3334, 0.5343], ["Si", 0.6673, 0.6669, 0.5339], ["Si", 0.8335, 0.0002, 0.5347], ["Si", 0.6666, 0.1662, 0.5346], ["Si", 0.8334, 0.5005, 0.5346], ["Si", 0.9999, 0.8337, 0.5346], ["Si", 0.9999, 0.3332, 0.5342], ["C", 0.1667, 0.5, 0.5209], ["C", 0.3333, 0.8333, 0.5209], ["C", 0.1667, 1.0, 0.5209], ["C", 0.3333, 0.3333, 0.5209], ["C", 0.5, 0.6667, 0.5209], ["C", 0.5, 0.1667, 0.5209], ["C", 0.6667, 0.5, 0.5209], ["C", 0.8333, 0.8333, 0.5209], ["C", 0.6667, 1.0, 0.5209], ["C", 0.8333, 0.3333, 0.5209], ["C", 0.0, 0.6667, 0.5209], ["C", 0.0, 0.1667, 0.5209], ["Si", 0.1667, 0.5, 0.4802], ["Si", 0.3333, 0.8333, 0.4802], ["Si", 0.1667, 1.0, 0.4802], ["Si", 0.3333, 0.3333, 0.4802], ["Si", 0.5, 0.6667, 0.4802], ["Si", 0.5, 0.1667, 0.4802], ["Si", 0.6667, 0.5, 0.4802], ["Si", 0.8333, 0.8333, 0.4802], ["Si", 0.6667, 1.0, 0.4802], ["Si", 0.8333, 0.3333, 0.4802], ["Si", 0.0, 0.6667, 0.4802], ["Si", 0.0, 0.1667, 0.4802], ["C", 0.1667, 0.6667, 0.4667], ["C", 0.3333, 0.0, 0.4667], ["C", 0.1667, 0.1667, 0.4667], ["C", 0.3333, 0.5, 0.4667], ["C", 0.5, 0.8333, 0.4667], ["C", 0.5, 0.3333, 0.4667], ["C", 0.6667, 0.6667, 0.4667], ["C", 0.8333, 0.0, 0.4667], ["C", 0.6667, 0.1667, 0.4667], ["C", 0.8333, 0.5, 0.4667], ["C", 0.0, 0.8333, 0.4667], ["C", 0.0, 0.3333, 0.4667], ["Si", 0.1667, 0.6667, 0.4262], ["Si", 0.3333, 0.0, 0.4262], ["Si", 0.1667, 0.1667, 0.4262], ["Si", 0.3333, 0.5, 0.4262], ["Si", 0.5, 0.8333, 0.4262], ["Si", 0.5, 0.3333, 0.4262], ["Si", 0.6667, 0.6667, 0.4262], ["Si", 0.8333, 0.0, 0.4262], ["Si", 0.6667, 0.1667, 0.4262], ["Si", 0.8333, 0.5, 0.4262], ["Si", 0.0, 0.8333, 0.4262], ["Si", 0.0, 0.3333, 0.4262], ["C", 1.0, 0.5, 0.4128], ["C", 0.1667, 0.8333, 0.4128], ["C", 0.0, 0.0, 0.4128], ["C", 0.1667, 0.3333, 0.4128], ["C", 0.3333, 0.6667, 0.4128], ["C", 0.3333, 0.1667, 0.4128], ["C", 0.5, 0.5, 0.4128], ["C", 0.6667, 0.8333, 0.4128], ["C", 0.5, 1.0, 0.4128], ["C", 0.6667, 0.3333, 0.4128], ["C", 0.8333, 0.6667, 0.4128], ["C", 0.8333, 0.1667, 0.4128], ["Si", 1.0, 0.5, 0.3721], ["Si", 0.1667, 0.8333, 0.3721], ["Si", 0.0, 0.0, 0.3721], ["Si", 0.1667, 0.3333, 0.3721], ["Si", 0.3333, 0.6667, 0.3721], ["Si", 0.3333, 0.1667, 0.3721], ["Si", 0.5, 0.5, 0.3721], ["Si", 0.6667, 0.8333, 0.3721], ["Si", 0.5, 1.0, 0.3721], ["Si", 0.6667, 0.3333, 0.3721], ["Si", 0.8333, 0.6667, 0.3721], ["Si", 0.8333, 0.1667, 0.3721], ["C", 0.1667, 0.6667, 0.3586], ["C", 0.3333, 0.0, 0.3586], ["C", 0.1667, 0.1667, 0.3586], ["C", 0.3333, 0.5, 0.3586], ["C", 0.5, 0.8333, 0.3586], ["C", 0.5, 0.3333, 0.3586], ["C", 0.6667, 0.6667, 0.3586], ["C", 0.8333, 0.0, 0.3586], ["C", 0.6667, 0.1667, 0.3586], ["C", 0.8333, 0.5, 0.3586], ["C", 0.0, 0.8333, 0.3586], ["C", 0.0, 0.3333, 0.3586], ["H", 0.1667, 0.6667, 0.3356], ["H", 0.3333, 0.0, 0.3356], ["H", 0.1667, 0.1667, 0.3356], ["H", 0.3333, 0.5, 0.3356], ["H", 0.5, 0.8333, 0.3356], ["H", 0.5, 0.3333, 0.3356], ["H", 0.6667, 0.6667, 0.3356], ["H", 0.8333, 0.0, 0.3356], ["H", 0.6667, 0.1667, 0.3356], ["H", 0.8333, 0.5, 0.3356], ["H", 0.0, 0.8333, 0.3356], ["H", 0.0, 0.3333, 0.3356], ["Si", 0.9961, 0.4986, 0.9998], ["Si", 0.1661, 0.8313, 0.0077], ["Si", 0.0034, 0.0036, 0.0003], ["Si", 0.1645, 0.3328, 1.0], ["Si", 0.3363, 0.6644, 0.9993], ["Si", 0.3319, 0.1658, 0.0], ["Si", 0.4969, 0.4957, 0.9988], ["Si", 0.6659, 0.8303, 0.9996], ["Si", 0.4964, 0.9939, 0.9994], ["Si", 0.664, 0.3294, 0.998], ["Si", 0.8282, 0.6615, 0.0007], ["Si", 0.8319, 0.1638, 0.9976], ["C", 0.1671, 0.6644, 0.0133], ["C", 0.3326, 0.9991, 0.014], ["C", 0.1673, 0.1673, 0.0137], ["C", 0.3321, 0.4979, 0.0134], ["C", 0.4998, 0.8312, 0.0133], ["C", 0.4996, 0.3306, 0.0129], ["C", 0.6638, 0.6634, 0.0135], ["C", 0.834, 0.9989, 0.0128], ["C", 0.6644, 0.1632, 0.012], ["C", 0.8296, 0.4963, 0.0131], ["C", 0.9981, 0.8319, 0.0133], ["C", 0.997, 0.3319, 0.0128], ["Si", 0.167, 0.6657, 0.0547], ["Si", 0.334, 0.0006, 0.0549], ["Si", 0.1668, 0.1675, 0.0541], ["Si", 0.3336, 0.4997, 0.0537], ["Si", 0.5006, 0.8329, 0.0538], ["Si", 0.5002, 0.3332, 0.0535], ["Si", 0.6653, 0.6654, 0.0538], ["Si", 0.8334, 0.0005, 0.0535], ["Si", 0.6667, 0.1662, 0.0531], ["Si", 0.8314, 0.4981, 0.0538], ["Si", 0.999, 0.8332, 0.0548], ["Si", 0.9987, 0.3325, 0.0535], ["C", 0.1667, 0.5, 0.0675], ["C", 0.3333, 0.8333, 0.0675], ["C", 0.1667, 1.0, 0.0675], ["C", 0.3333, 0.3333, 0.0675], ["C", 0.5, 0.6667, 0.0675], ["C", 0.5, 0.1667, 0.0675], ["C", 0.6667, 0.5, 0.0675], ["C", 0.8333, 0.8333, 0.0675], ["C", 0.6667, 1.0, 0.0675], ["C", 0.8333, 0.3333, 0.0675], ["C", 0.0, 0.6667, 0.0675], ["C", 0.0, 0.1667, 0.0675], ["Si", 0.1667, 0.5, 0.1081], ["Si", 0.3333, 0.8333, 0.1081], ["Si", 0.1667, 1.0, 0.1081], ["Si", 0.3333, 0.3333, 0.1081], ["Si", 0.5, 0.6667, 0.1081], ["Si", 0.5, 0.1667, 0.1081], ["Si", 0.6667, 0.5, 0.1081], ["Si", 0.8333, 0.8333, 0.1081], ["Si", 0.6667, 1.0, 0.1081], ["Si", 0.8333, 0.3333, 0.1081], ["Si", 0.0, 0.6667, 0.1081], ["Si", 0.0, 0.1667, 0.1081], ["C", 0.1667, 0.6667, 0.1217], ["C", 0.3333, 0.0, 0.1217], ["C", 0.1667, 0.1667, 0.1217], ["C", 0.3333, 0.5, 0.1217], ["C", 0.5, 0.8333, 0.1217], ["C", 0.5, 0.3333, 0.1217], ["C", 0.6667, 0.6667, 0.1217], ["C", 0.8333, 0.0, 0.1217], ["C", 0.6667, 0.1667, 0.1217], ["C", 0.8333, 0.5, 0.1217], ["C", 0.0, 0.8333, 0.1217], ["C", 0.0, 0.3333, 0.1217], ["Si", 0.1667, 0.6667, 0.1622], ["Si", 0.3333, 0.0, 0.1622], ["Si", 0.1667, 0.1667, 0.1622], ["Si", 0.3333, 0.5, 0.1622], ["Si", 0.5, 0.8333, 0.1622], ["Si", 0.5, 0.3333, 0.1622], ["Si", 0.6667, 0.6667, 0.1622], ["Si", 0.8333, 0.0, 0.1622], ["Si", 0.6667, 0.1667, 0.1622], ["Si", 0.8333, 0.5, 0.1622], ["Si", 0.0, 0.8333, 0.1622], ["Si", 0.0, 0.3333, 0.1622], ["C", 1.0, 0.5, 0.1756], ["C", 0.1667, 0.8333, 0.1756], ["C", 0.0, 0.0, 0.1756], ["C", 0.1667, 0.3333, 0.1756], ["C", 0.3333, 0.6667, 0.1756], ["C", 0.3333, 0.1667, 0.1756], ["C", 0.5, 0.5, 0.1756], ["C", 0.6667, 0.8333, 0.1756], ["C", 0.5, 1.0, 0.1756], ["C", 0.6667, 0.3333, 0.1756], ["C", 0.8333, 0.6667, 0.1756], ["C", 0.8333, 0.1667, 0.1756], ["Si", 1.0, 0.5, 0.2162], ["Si", 0.1667, 0.8333, 0.2162], ["Si", 0.0, 0.0, 0.2162], ["Si", 0.1667, 0.3333, 0.2162], ["Si", 0.3333, 0.6667, 0.2162], ["Si", 0.3333, 0.1667, 0.2162], ["Si", 0.5, 0.5, 0.2162], ["Si", 0.6667, 0.8333, 0.2162], ["Si", 0.5, 1.0, 0.2162], ["Si", 0.6667, 0.3333, 0.2162], ["Si", 0.8333, 0.6667, 0.2162], ["Si", 0.8333, 0.1667, 0.2162], ["C", 0.1667, 0.6667, 0.2298], ["C", 0.3333, 0.0, 0.2298], ["C", 0.1667, 0.1667, 0.2298], ["C", 0.3333, 0.5, 0.2298], ["C", 0.5, 0.8333, 0.2298], ["C", 0.5, 0.3333, 0.2298], ["C", 0.6667, 0.6667, 0.2298], ["C", 0.8333, 0.0, 0.2298], ["C", 0.6667, 0.1667, 0.2298], ["C", 0.8333, 0.5, 0.2298], ["C", 0.0, 0.8333, 0.2298], ["C", 0.0, 0.3333, 0.2298], ["H", 0.1667, 0.6667, 0.2527], ["H", 0.3333, 0.0, 0.2527], ["H", 0.1667, 0.1667, 0.2527], ["H", 0.3333, 0.5, 0.2527], ["H", 0.5, 0.8333, 0.2527], ["H", 0.5, 0.3333, 0.2527], ["H", 0.6667, 0.6667, 0.2527], ["H", 0.8333, 0.0, 0.2527], ["H", 0.6667, 0.1667, 0.2527], ["H", 0.8333, 0.5, 0.2527], ["H", 0.0, 0.8333, 0.2527], ["H", 0.0, 0.3333, 0.2527], ["O", 0.9659, 0.479, 0.9108], ["Lu", 0.8282, 0.4847, 0.652], ["O", 0.5705, 0.274, 0.8504], ["Sc", 0.1805, 0.1882, 0.9378], ["O", 0.35, 0.1913, 0.6248], ["O", 0.6673, 0.4933, 0.9092], ["O", 0.2654, 0.7098, 0.9125], ["Lu", 0.0239, 0.5838, 0.7117], ["O", 0.401, 0.2733, 0.6836], ["Sc", 0.8534, 0.8459, 0.9431], ["O", 0.5177, 0.5145, 0.6226], ["O", 0.0556, 0.6956, 0.6718], ["O", 0.6309, 0.0252, 0.69], ["O", 0.9884, 0.5753, 0.8485], ["Lu", 0.0292, 0.3429, 0.6492], ["O", 0.1992, 0.6706, 0.8056], ["O", 0.904, 0.3282, 0.7811], ["O", 0.832, 0.1595, 0.9627], ["Lu", 0.7215, 0.7006, 0.8896], ["Sc", 0.6546, 0.6717, 0.652], ["O", 0.1602, 0.3283, 0.965], ["O", 0.0203, 0.858, 0.8021], ["O", 0.7514, 0.8994, 0.9124], ["Lu", 0.7108, 0.3511, 0.7657], ["O", 0.0951, 0.7231, 0.7487], ["O", 0.2205, 0.8757, 0.8607], ["Lu", 0.4901, 0.8128, 0.9303], ["O", 0.1783, 0.3333, 0.621], ["O", 0.9026, 0.1627, 0.7187], ["Sc", 0.832, 0.517, 0.9356], ["O", 0.9971, 0.4909, 0.6233], ["O", 0.9249, 0.395, 0.6809], ["O", 0.7697, 0.6127, 0.678], ["O", 0.0164, 0.0059, 0.9647], ["O", 0.0248, 0.2582, 0.8392], ["O", 0.1452, 0.4917, 0.731], ["Sc", 0.457, 0.9705, 0.7222], ["Sc", 0.1147, 0.766, 0.8254], ["Lu", 0.6036, 0.4442, 0.7055], ["O", 0.2027, 0.4042, 0.6779], ["O", 0.6632, 0.3272, 0.962], ["Sc", 0.8583, 0.964, 0.7086], ["O", 0.9246, 0.7425, 0.9124], ["Lu", 0.637, 0.8253, 0.7685], ["O", 0.7994, 0.9168, 0.8047], ["O", 0.3537, 1.0, 0.6774], ["O", 0.2089, 0.1418, 0.8481], ["Lu", 0.0865, 0.6973, 0.8898], ["Sc", 0.3348, 0.567, 0.7047], ["O", 0.3249, 0.7445, 0.6998], ["Sc", 0.7576, 0.2339, 0.7059], ["Lu", 0.4232, 0.464, 0.7744], ["O", 0.669, 0.8284, 0.9646], ["Lu", 0.0647, 0.9058, 0.7523], ["O", 0.0179, 0.1325, 0.9088], ["O", 0.4907, 0.4857, 0.9643], ["O", 0.8417, 0.1699, 0.6247], ["O", 0.5832, 0.057, 0.9138], ["Lu", 0.8086, 0.117, 0.9193], ["O", 0.6483, 0.8158, 0.6219], ["O", 0.002, 0.9991, 0.6244], ["Lu", 0.0214, 0.0683, 0.8118], ["O", 0.2904, 0.0167, 0.7364], ["Sc", 0.7844, 0.7148, 0.808], ["O", 0.753, 0.6511, 0.8489], ["Sc", 0.4936, 0.1724, 0.6514], ["O", 0.8306, 0.6714, 0.6241], ["O", 0.0451, 0.9637, 0.7013], ["O", 0.8325, 0.6684, 0.9656], ["O", 0.8176, 0.8465, 0.744], ["O", 0.3354, 0.662, 0.9645], ["Lu", 0.3718, 0.1127, 0.8668], ["O", 0.7676, 0.5067, 0.803], ["O", 0.7895, 0.8788, 0.6698], ["O", 0.6511, 0.3052, 0.6785], ["O", 0.5161, 0.6445, 0.9078], ["O", 0.9989, 0.5134, 0.9652], ["Sc", 0.4957, 0.149, 0.9388], ["O", 0.4389, 0.6117, 0.7443], ["Lu", 0.273, 0.7894, 0.6558], ["Sc", 0.2619, 0.0851, 0.7006], ["O", 0.328, 0.1553, 0.9651], ["O", 0.4738, 0.9823, 0.9648], ["O", 0.1585, 0.845, 0.6242], ["O", 0.256, 0.3843, 0.9122], ["O", 0.6176, 0.1602, 0.7389], ["Lu", 0.3477, 0.3779, 0.651], ["O", 0.5381, 0.3902, 0.7504], ["O", 0.2099, 0.4341, 0.7858], ["O", 0.5067, 0.0046, 0.6259], ["O", 0.6607, 0.3276, 0.6232], ["O", 0.3264, 0.6718, 0.6252], ["Lu", 0.9849, 0.843, 0.6551], ["O", 0.4665, 0.8677, 0.7576], ["O", 0.498, 0.5627, 0.6812], ["O", 0.3644, 0.1925, 0.9102], ["Lu", 0.1596, 0.5072, 0.9354], ["Sc", 0.4703, 0.4558, 0.9228], ["Lu", 0.0382, 0.2875, 0.7533], ["O", 0.8065, 0.4473, 0.7273], ["Lu", 0.2616, 0.6708, 0.7623], ["O", 0.5831, 0.644, 0.7949], ["Sc", 0.7483, 0.4586, 0.8435], ["Lu", 0.1449, 0.2565, 0.8737], ["O", 0.0878, 0.122, 0.7696], ["Lu", 0.6878, 0.9899, 0.6485], ["Lu", 0.052, 0.4383, 0.8141]]}, "definitions": "The barrier for holes is the channel's valence edge less the insulator's, and that for electrons is the insulator's conduction edge less the channel's. By our own rule, the glass's valence edge passes over one filled level for every 20 anions, which in oxides usually puts it 0.2 to 0.7 eV under the highest, and with nitrogen can put it further. Its conduction edge passes over up to as many empty levels that are spread over fewer than ten atoms.", "run_times": ["r²SCAN and HSE06 on the channel's crystal (8 atoms): 8 s on 16 vCPUs (Intel Xeon).", "melt, quench and vibrations of the glass with PET-MAD, 6 runs (100 atoms): 1,513 to 2,542 s each on 4 vCPUs (AMD EPYC).", "r²SCAN relaxation of the glass in the DFT code, 6 runs (100 atoms): 186 to 622 s each on 16 vCPUs (AMD EPYC, Intel Xeon).", "levels of the glass in the DFT code, once with HSE06 and twice with dielectric-dependent PBE0, 6 runs (100 atoms): 403 to 623 s each on 16 vCPUs (AMD EPYC).", "melt and quench of the insulator on the channel with PET-MAD, 10 runs (275 atoms): 1,389 to 2,913 s each on 16 vCPUs (AMD EPYC).", "r²SCAN relaxation of the stack in the DFT code, 10 runs (371 atoms): 199 to 428 s each on 16 vCPUs (AMD EPYC, Intel Xeon)."]}